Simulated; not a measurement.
{"formula": "BaV6O11", "space_group": "P6_3/mmc", "property": "relaxed structure and ground state", "method": {"name": "r²SCAN+rVV10", "program": "dft", "in_general": "The crystal is relaxed with density functional theory in a plane-wave PAW code, using r²SCAN+rVV10, with spin. That is r²SCAN, a meta-GGA functional, with the nonlocal rVV10 term for dispersion forces. DFT starts from a learned potential's guess (PET-MAD or PET-OMat) where that lies near the starting structure, and from the starting structure too where the guess goes far. A few collinear magnetic orders are tried wherever a moment survives, and the relaxation keeps the starting symmetry unless such an order lowers it. All this is at 0 K, for perfectly ordered crystals, without zero-point energy, spin–orbit coupling or a Hubbard U.", "caveats": ["The ground state's runs didn't search the filling of the open d or f shell, so a state of lower energy, perhaps with a gap, may have been missed."]}, "caution": "Some of these results are doubtful; see the notes after them.", "values": {"volume_Å3_per_atom": 10.62, "density_g_per_cm3": 5.37, "formation_energy_eV_per_atom": -2.838, "cohesive_energy_eV_per_atom": 6.35, "band_gap_eV": 0.0, "magnetic_order": "ferromagnetic", "net_spin_moment_μB_per_formula_unit": 10.0, "largest_atomic_spin_moment_μB": 1.36}, "structure": {"cell": {"a": 5.79, "c": 13.174}, "sites": [["Ba", "2c", "1/3", "2/3", 0.25], ["V", "2d", "1/3", "2/3", 0.75], ["V", "4e", 0, 0, 0.1471], ["V", "6g", 0.5, 0, 0], ["O", "4f", "1/3", "2/3", 0.5861], ["O", "6h", 0.8503, 0.7006, 0.25], ["O", "12k", 0.1705, 0.341, 0.0792]], "relaxed_in": "r²SCAN+rVV10", "starting_structure": "a calculated one from the Materials Project", "before_relaxation": {"space_group": "P6_3/mmc", "cell": {"a": 5.818, "c": 13.258}, "sites": [["Ba", "2c", "1/3", "2/3", 0.25], ["V", "2d", "1/3", "2/3", 0.75], ["V", "4e", 0, 0, 0.1467], ["V", "6g", 0.5, 0, 0], ["O", "4f", "1/3", "2/3", 0.5859], ["O", "6h", 0.8505, 0.701, 0.25], ["O", "12k", 0.1703, 0.3406, 0.0788]]}}, "notes_on_the_results": {"notes": ["Relaxed BaV₆O₁₁: space group P6_3/mmc, 36 atoms in the primitive cell, 10.62 Å³ per atom, 5.37 g/cm³", "Neighbours: Ba has 12 O (6 at 2.78 and 6 at 2.90 Å) [BaO₁₂ anticuboctahedron]. V1 has 5 O (3 at 1.84 and 2 at 2.16 Å) [VO₅ trigonal bipyramid]. V2 and V3 have 6 O at 1.93 to 2.02 Å [VO₆ octahedron, angles 80 to 100°]. O1 has 4 V (3 at 2.02 and 1 at 2.16 Å). O2 has 3 V (1 at 1.84 and 2 at 2.02 Å) and 2 Ba at 2.90 Å. O3 has 3 V (1 at 1.93 and 2 at 1.95 Å) and 1 Ba at 2.78 Å. The shortest V–V distance is 2.71 Å and Ba–V 3.34 Å.", "Formation energy: −2.838 eV per atom, from bcc Ba (space group Im-3m), bcc V (space group Im-3m) and O₂ molecules.", "Magnetism: ferromagnetic, with a net moment of 10.00 μB per formula unit (μ₀M = 0.609 T). The moments within atomic spheres, whose radii are about 0.4 of each atom's shortest bond and so grow with it, are V1 1.36, V2 1.34, V3 1.26, O3 −0.05 μB.", "This is the lowest state found from 13 collinear starts. On the structure relaxed from parallel spins, rougher runs with fewer k-points give the states these energies in meV per V, by the share of pairs that are opposed: parallel, 0; all of V2–V2 at 2.71 Å, none of V3–V3 at 2.89 Å, half of V1–V2 at 3.61 Å and all of V1–V1 at 7.39 Å, +30; none of V2–V2 at 2.71 Å, 2/3 of V3–V3 at 2.89 Å, none of V1–V2 at 3.61 Å and none of V1–V1 at 7.39 Å, +33. With each relaxed and with the full k-points, the best other state lies 23 meV per V higher. The list leaves out further states, from +35 up.", "The V ions lie on a symmetry axis with their d level partly filled, and no run started from a Jahn–Teller distortion that alternates from ion to ion. So r²SCAN+rVV10 could have missed a gap that needs such a distortion, or an order of the orbitals or charges.", "Band gap (r²SCAN+rVV10): none, so it is a metal. The density of states at the Fermi level, averaged over about 0.1 eV, is 0.37 per eV per atom. Its spin polarisation is 100%, in favour of the majority spin. It is a half-metal: the minority spin has a gap of 3.43 eV, with the Fermi level 2.73 eV above the gap's lower edge."]}, "run_times": {"this_calculation": ["The learned potential PET-OMat, first guess at the structure, which DFT may not use (36 atoms): 14 s on 4 vCPUs (Intel Xeon).", "r²SCAN+rVV10 single point, 15 runs (spin-polarised): from 7 s (36 atoms, 75 k-points, light settings) to 2.5 min (72 atoms, 54 k-points, light settings) on 16 vCPUs, summing to 9.5 min.", "r²SCAN+rVV10 single point (36 atoms, 75 k-points, light settings): 18 s on 4 vCPUs (Intel Xeon).", "r²SCAN+rVV10 relaxation, 2 runs (36 atoms, 147 k-points, spin-polarised, 7 steps): 83 s each on 16 vCPUs.", "r²SCAN+rVV10 single point, 2 runs (spin-polarised, light settings): 84 s (36 atoms, 75 k-points) and 2.7 min (72 atoms, 50 k-points) on 16 vCPUs.", "r²SCAN+rVV10 single point with band energies, 2 runs (36 atoms, 324 k-points, spin-polarised): 36 s (bands at 3 k-points) and 76 s (bands at 71 k-points) on 16 vCPUs (Intel Xeon).", "Together these used 4.9 vCPU-hours."]}}